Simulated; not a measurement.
{"title": "GeH₄(g) → GeH₃* + H*, at the two atoms of one dimer (bare Si and bare Si) on Si₀.₂₅Ge₀.₇₅(001)-2×1, strained to the lattice of Si (−3.0%)", "sort": "dissociative adsorption", "process": "epitaxy on Si₀.₂₅Ge₀.₇₅ from the vapour, or its doping, pretreatment or contamination", "equation": "GeH₄(g) → GeH₃* + H*", "surface": "Si₀.₂₅Ge₀.₇₅(001)-2×1, strained to the lattice of Si (−3.0%): rows of dimers, eight to a cell. It is clean. The site is the two atoms of one dimer (Si and Si), which are bare. In the equation, * marks a group on the surface.", "molecules": ["germane"], "series": [{"series": "dissociative adsorption, as the crystal changes (reaction: GeH₄(g) → GeH₃* + H*; face: (001)-2×1; cover of the other sites: none; strain: that of growth on Si; at the two atoms of one dimer (bare Si and bare Si))", "what_changes": "the crystal", "here": "Si₀.₂₅Ge₀.₇₅"}, {"series": "dissociative adsorption, as the strain changes (reaction: GeH₄(g) → GeH₃* + H*; crystal: Si₀.₂₅Ge₀.₇₅; face: (001)-2×1; cover of the other sites: none; at the two atoms of one dimer (bare Si and bare Si))", "what_changes": "the strain", "here": "that of growth on Si"}, {"series": "dissociative adsorption, as the reaction changes (crystal: Si₀.₂₅Ge₀.₇₅; face: (001)-2×1; cover of the other sites: none; strain: that of growth on Si; at the two atoms of one dimer (bare Si and bare Si))", "what_changes": "the reaction", "here": "GeH₄(g) → GeH₃* + H*"}], "method": {"slab": "The slab has 7 atomic layers, and was built, before its strain, at the weighted mean of the r²SCAN+rVV10 lattice constants of Si and Ge. Its atoms are in one fixed random arrangement, apart from the site's, and other arrangements would give other values. Its lowest two layers are held, as is the underside's ending of H. The top's reconstruction and cover were chosen, and weren't tested against others. For this record DFT relaxed all but the 64 held atoms of the slab's 144 (Ge₈₃Si₂₉H₃₂), in a periodic cell of 15.37 by 15.37 Å at 90° (2.36 nm²) that is 25 Å high.", "dft": "Plane-wave PAW DFT in our DFT code, with a cutoff of 510 eV (around which the plane waves fade out), the single k-point (0.25, 0.25), Gaussian smearing of 0.02 eV and a dipole correction. Each gas is one molecule in a box, at the same cutoff. Structures were converged on r²SCAN+rVV10's own forces, to 0.03 eV/Å unless a doubt says otherwise, by our optimiser, in which a learned potential only chooses the next point. Each energy is then a single point with a search for lower electronic states, magnetic ones included. The values in HSE06-D3(BJ), rev-vdW-DF2 and RPBE are such single points on r²SCAN+rVV10's structures, and not those methods' own minima or saddles. RPBE has no dispersion term, so can put a state that dispersion binds, as it does a large adsorbed molecule, far too high.", "search": "Paths were searched with the potential PET-MAD (PET-MAD-S 1.6, learned from r²SCAN without spin), with D3(BJ) added. From 2 choices of reacting atoms it relaxed 196 poses with the bonds half made, tried to climb from 11 of them to saddles, and drove the bonds from 20 other starts, and found 15 paths, repeats included. Some of those tries were on this slab with its other bare atoms of group IV capped by H, since the potential can let them catch the fragments. A saddle from there was only a first guess on the bare slab. One of the lowest paths was then tried in DFT. Each saddle has a negative curvature in DFT, and was followed down on both sides. A lower path, or another reaction altogether, may exist. Any barrier between the gas and the path's start wasn't searched for in DFT.", "zero_point_terms": "They are harmonic, from the vibrations of 11 atoms at and around the reacting bonds, with all the others held. Each is for r²SCAN+rVV10's own states, and needn't suit a method whose value is between others.", "warnings": "The optimiser's points go through the program's interface for dynamics, which can warn of a trajectory's energy whenever the search jumps to an unrelated structure. A real change of electronic state at a given structure shows against its single point, and is then listed as a doubt."}, "known_errors": ["This sort of step missed our check against measurements. Against 3 measured activation energies of hydrides' and HCl's sticking on Si(001) and Ge(001), with zero-point terms added and the lowest of our mechanisms for each, r²SCAN+rVV10 was off by 0.33 eV on average (98% of their mean size), and too low in each. On the same structures the error was 0.26 eV (77%) in HSE06-D3(BJ), 0.21 eV (62%) in rev-vdW-DF2, 0.19 eV (57%) in RPBE. An apparent activation energy of sticking is only a rough measure of the saddle's energy from the gas.", "In 94 random steps of this kind, a second search with two to four times the tries found a path more than 0.1 eV lower, or one with no barrier, in 6, where barriers averaged 1.0 eV. Six slower ones hadn't ended, and neither search can find a mechanism that wasn't among its routes.", "On our structures, mostly of non-metals, VASP's single points repeated 133 of r²SCAN+rVV10's barriers to 0.008 eV on average (1% of their mean size), and 159 reaction energies to 0.012 eV (1%). A finer k-mesh moved such values by under 0.01 eV on average (under 1%), and by 0.17 eV at most.", "Energies are electronic ones, extrapolated to no smearing, with no zero-point, thermal or entropy terms and no spin–orbit coupling. They hold for this slab and coverage, and the slab's size wasn't varied for this case."], "doubts": ["Some of these results are doubtful; see the notes after them."], "reacting_bonds": {"site_and_mechanism": "GeH₃ goes to a surface Si atom and H to the other", "bonds_to_form": ["Ge145–Si12", "H146–Si11"], "bonds_to_break": ["Ge145–H146"]}, "outcome": "One saddle was found on the path. After that the atoms had to be dragged into the product's bonding, and fell out of it when they were let go, so the path's end is no minimum.", "values": [{"quantity": "barrier, for a part of the step", "definition": "The energy of the saddle less that of the path's start.", "eV": {"r²SCAN+rVV10": 0.42, "HSE06-D3(BJ)": 0.41, "rev-vdW-DF2": 0.4, "RPBE": 0.39}, "agreement": "The slab's 3 methods with dispersion span 0.02 eV, or 5% of r²SCAN+rVV10's value.", "zero_point_term_to_add_eV": {"r²SCAN+rVV10": -0.07}}, {"quantity": "saddle's energy from the gas, for a part of the step", "definition": "The energy of the saddle less that of the reactants apart. It's negative where the saddle lies below the gas's level.", "eV": {"r²SCAN+rVV10": 0.0, "HSE06-D3(BJ)": -0.12, "rev-vdW-DF2": 0.08, "RPBE": 0.56}, "agreement": "The slab's 3 methods with dispersion disagree on the sign, and span 0.20 eV.", "zero_point_term_to_add_eV": {"r²SCAN+rVV10": -0.04}}, {"quantity": "adsorption energy", "definition": "The energy of the path's start less that of the reactants apart. It's negative where the gas binds, before it reacts. Only places near the reacting sites were searched.", "eV": {"r²SCAN+rVV10": -0.42, "HSE06-D3(BJ)": -0.53, "rev-vdW-DF2": -0.33, "RPBE": 0.18}, "agreement": "The slab's 3 methods with dispersion agree on the sign, and span 0.20 eV, or 48% of r²SCAN+rVV10's value. RPBE, without dispersion, has the opposite sign to r²SCAN+rVV10.", "zero_point_term_to_add_eV": {"r²SCAN+rVV10": 0.03}}, {"quantity": "reaction energy to the lowest product found", "definition": "The same equation's energy, to the lowest product of a separate search over sites and conformers, which a learned potential proposed and DFT relaxed. No path to that product was calculated. This case's series take this value. Its route or site, before it relaxed: GeH₃ goes to a surface Si atom and H to the other. In it Si11 is bonded to H146, Ge23, Ge27 and Si12; Si12 is bonded to Ge145, Ge28, Ge24 and Si11; Ge145 is bonded to H148, H147, H149 and Si12; H146 is bonded to Si11.", "eV": {"r²SCAN+rVV10": -2.32, "HSE06-D3(BJ)": -2.38, "rev-vdW-DF2": -2.02, "RPBE": -1.64}, "agreement": "The slab's 3 methods with dispersion agree on the sign, and span 0.36 eV, or 16% of r²SCAN+rVV10's value. RPBE, without dispersion, has the same sign as r²SCAN+rVV10."}], "notes": ["Where two minima follow each other on the path, the saddle between them wasn't located. They can differ in conformation or in bonding.", "No rate is given, since the barrier or the vibrations that were calculated don't support one.", "HSE06-D3(BJ)'s values are less sure, since the program warned of the surface before the step, the path's start, the saddle and intermediate 1 (dispersion reference change)."], "states": {"about": "All of these are r²SCAN+rVV10's, unless a key names another method. An atom's number is its place in the cell, and a bonded neighbour is any atom within about 1.3 times the sum of the covalent radii, which at a saddle can be a mere contact. Energies count from the surface before the step, with any arriving gas far away. An imaginary wavenumber is from DFT's curvature along a direction that the optimiser's model gave, so its size is a lower limit. Stiff vibrations are the harmonic ones above 1300 cm⁻¹, of the atoms around the reacting bonds alone. Bader's charges are left out where their basins were doubtful, and on a slab with covalent bonds between like atoms, where their signs can mislead. Löwdin's are on another scale, and are too positive by the electrons that their orbitals miss, as their mean shows. A slab's gap and edges are those of the whole thin slab at its k-points, surface states and underside included, so they aren't the material's own. Those points omit Γ, so they can overstate even the slab's gap, and serve only to compare states. Where a molecule has no bound empty level, its LUMO is a state of its box. The dipole is the whole cell's, and is positive where its positive end is on top.", "in_order": [{"state": "the surface before the step", "is": "a minimum", "bonded_neighbours_Å": {"Si11": "Si12 2.34, Ge23 2.35, Ge27 2.37", "Si12": "Si11 2.34, Ge24 2.41, Ge28 2.41"}, "loewdin_charges_e": {"Si11": 0.27, "Si12": -0.07, "mean of all atoms": 0.03}, "gap_eV": {"r²SCAN+rVV10": 0.79, "HSE06-D3(BJ)": 1.17}, "band_edges_from_the_vacuum_eV": {"r²SCAN+rVV10": {"highest_filled": -5.14, "lowest_empty": -4.35}, "HSE06-D3(BJ)": {"highest_filled": -5.27, "lowest_empty": -4.1}}, "dipole_e_Å": -0.18}, {"state": "the arriving gas", "is": "a molecule of GeH₄", "lengths_Å": {"Ge145–H146": 1.52}, "stiff_vibrations_per_cm": [2165, 2175, 2176, 2176], "bonded_neighbours_Å": {"Ge145": "H146 1.52, H149 1.52, H148 1.52, H147 1.52", "H146": "Ge145 1.52"}, "loewdin_charges_e": {"Ge145": 0.39, "H146": -0.04, "mean of all atoms": 0.04}, "homo_lumo_gap_eV": {"r²SCAN+rVV10": 8.5, "HSE06-D3(BJ)": 8.66}}, {"state": "the path's start", "is": "a minimum", "energy_eV": -0.42, "lengths_Å": {"Ge145–Si12": 4.67, "H146–Si11": 1.81, "Ge145–H146": 1.61}, "stiff_vibrations_per_cm": [1723, 2157, 2196, 2212], "bonded_neighbours_Å": {"Si11": "H146 1.81, Ge23 2.38, Ge27 2.39, Si12 2.40", "Si12": "Si11 2.40, Ge24 2.42, Ge28 2.42", "Ge145": "H148 1.51, H149 1.51, H147 1.52, H146 1.61", "H146": "Ge145 1.61, Si11 1.81"}, "loewdin_charges_e": {"Si11": 0.27, "Si12": -0.11, "Ge145": 0.51, "H146": -0.06, "mean of all atoms": 0.03}, "gap_eV": {"r²SCAN+rVV10": 0.8, "HSE06-D3(BJ)": 1.18}, "dipole_e_Å": 0.12}, {"state": "the saddle", "is": "a saddle", "energy_eV": 0.0, "lengths_Å": {"Ge145–Si12": 4.09, "H146–Si11": 1.61, "Ge145–H146": 1.93}, "angles_deg": {"H146–Ge145–Si12": 3, "Ge145–H146–Si11": 92}, "imaginary_wavenumber_per_cm": 683, "stiff_vibrations_per_cm": [1600, 2082, 2149, 2162], "bonded_neighbours_Å": {"Si11": "H146 1.61, Ge23 2.39, Ge27 2.39, Ge145 2.56, Si12 2.51", "Si12": "Ge24 2.42, Ge28 2.42, Si11 2.51", "Ge145": "H149 1.52, H147 1.52, H148 1.53, H146 1.93, Si11 2.56", "H146": "Si11 1.61, Ge145 1.93"}, "loewdin_charges_e": {"Si11": 0.18, "Si12": -0.09, "Ge145": 0.38, "H146": 0.07, "mean of all atoms": 0.03}, "gap_eV": {"r²SCAN+rVV10": 0.81, "HSE06-D3(BJ)": 1.2}, "dipole_e_Å": 0.0}, {"state": "intermediate 1", "is": "a minimum", "energy_eV": -0.96, "lengths_Å": {"Ge145–Si12": 4.6, "H146–Si11": 1.65, "Ge145–H146": 3.06}, "stiff_vibrations_per_cm": [1555, 2128, 2143, 2145], "bonded_neighbours_Å": {"Si11": "H146 1.65, Ge27 2.37, Ge23 2.37, Ge145 2.39", "Si12": "H146 1.71, Ge24 2.42, Ge28 2.42", "Ge145": "H148 1.52, H149 1.52, H147 1.52, Si11 2.39", "H146": "Si11 1.65, Si12 1.71"}, "loewdin_charges_e": {"Si11": 0.26, "Si12": 0.1, "Ge145": 0.25, "H146": -0.09, "mean of all atoms": 0.03}, "gap_eV": {"r²SCAN+rVV10": 0.82, "HSE06-D3(BJ)": 1.2}, "dipole_e_Å": -0.11, "other_bonds_since_the_reactants": "Si11–Ge145 and Si12–H146 formed, and Si11–Si12 parted"}, {"state": "the path's end", "is": "no minimum, but the point to which the atoms were dragged", "energy_eV": -0.5, "lengths_Å": {"Ge145–Si12": 2.92, "H146–Si11": 1.58, "Ge145–H146": 3.1}, "other_bonds_since_the_reactants": "Si11–Ge145 and Si12–H146 formed"}]}, "structures": {"about": "Positions in Å of the reacting groups and the atoms that hold them, with the vacuum along +z. The slab is periodic in its plane, so two bonded atoms may be printed a cell apart. The minima and saddles are r²SCAN+rVV10's.", "the path's start": "Si11 8.69 7.73 15.15; Si12 10.99 7.75 15.83; Ge23 7.81 5.69 14.30; Ge24 11.49 5.94 14.30; Ge27 7.84 9.74 14.18; Ge28 11.43 9.48 14.20; Ge145 6.63 7.86 17.49; H146 8.10 7.83 16.85; H147 6.90 8.05 18.98; H148 5.93 9.03 16.84; H149 6.03 6.51 17.16", "the saddle": "Si11 8.52 7.74 15.18; Si12 10.95 7.74 15.81; Ge23 7.81 5.64 14.29; Ge24 11.46 5.93 14.29; Ge27 7.84 9.79 14.16; Ge28 11.41 9.49 14.20; Ge145 7.17 7.86 17.36; H146 8.99 7.80 16.72; H147 7.67 8.79 18.45; H148 5.86 8.39 16.77; H149 7.02 6.44 17.87"}, "notes_on_the_results": {"doubts": ["The program warned of the lowest product in HSE06-D3(BJ) (dispersion reference change).", "By intermediate 1, Si11–Si12 parted too. The equation doesn't show that, and the energies include it."]}, "run_times": ["relaxations with the learned potential PET-MAD and D3(BJ) (144 atoms): 44 s on 8 vCPUs (AMD EPYC).", "r²SCAN+rVV10 relaxation in our DFT code, with the learned potential PET-MAD choosing the steps, 9 runs (144 to 149 atoms): 71 to 350 s each on 16 vCPUs (AMD EPYC, Intel Xeon).", "r²SCAN+rVV10 single point in our DFT code, with a search for lower electronic states, 13 runs (144 to 149 atoms): 169 to 488 s each on 16 vCPUs (AMD EPYC, Intel Xeon).", "search for the step's paths with the learned potential PET-MAD and D3(BJ), 2 runs (149 to 163 atoms): 1,971 to 2,902 s each on 16 vCPUs (AMD EPYC, Intel Xeon).", "r²SCAN+rVV10 relaxation of a molecule in our DFT code, with the learned potential PET-MAD choosing the steps (5 atoms): 18 s on 8 vCPUs (AMD EPYC).", "r²SCAN+rVV10 single point of a molecule in our DFT code, with a search for lower electronic states (5 atoms): 19 s on 8 vCPUs (AMD EPYC).", "r²SCAN+rVV10 search for saddles and their ends in our DFT code, with the learned potential PET-MAD choosing the steps (149 atoms): 6,321 s on 16 vCPUs (AMD EPYC).", "rev-vdW-DF2 single point of a molecule in our DFT code, with a search for lower electronic states (5 atoms): 11 s on 8 vCPUs (AMD EPYC).", "RPBE single point of a molecule in our DFT code, with a search for lower electronic states (5 atoms): 6 s on 8 vCPUs (AMD EPYC).", "HSE06-D3(BJ) single point of a molecule in our DFT code, with a search for lower electronic states (5 atoms): 16 s on 8 vCPUs (AMD EPYC).", "rev-vdW-DF2 single point in our DFT code, with a search for lower electronic states, 2 runs (144 to 149 atoms): 161 to 192 s each on 16 vCPUs (AMD EPYC, Intel Xeon).", "RPBE single point in our DFT code, with a search for lower electronic states, 2 runs (144 to 149 atoms): 184 to 210 s each on 16 vCPUs (AMD EPYC).", "HSE06-D3(BJ) single point in our DFT code, with a search for lower electronic states (144 atoms): 29 s on one H200.", "rev-vdW-DF2 single points on 3 structures in our DFT code, with a search for lower electronic states (149 atoms): 539 s on 16 vCPUs (AMD EPYC).", "RPBE single points on 3 structures in our DFT code, with a search for lower electronic states (149 atoms): 442 s on 16 vCPUs (AMD EPYC).", "HSE06-D3(BJ) single points on 3 structures in our DFT code, with a search for lower electronic states (149 atoms): 85 s on one H200.", "r²SCAN+rVV10 force constants by finite differences in our DFT code (5 atoms): 53 s on 8 vCPUs (AMD EPYC).", "r²SCAN+rVV10 force constants by finite differences in our DFT code, 4 runs (144 to 149 atoms): 1,048 to 2,057 s each on 16 vCPUs (AMD EPYC, Intel Xeon).", "search for the lowest product with the learned potential PET-MAD and D3(BJ) (149 atoms): 364 s on 16 vCPUs (AMD EPYC).", "HSE06-D3(BJ) single point in our DFT code, with a search for lower electronic states (149 atoms): 1,216 s on 16 vCPUs (AMD EPYC)."]}